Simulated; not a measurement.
{"formula": "Cs2PSe5", "space_group": "P-1", "property": "Seebeck coefficient against doping and temperature", "of": {"carriers": "electrons"}, "method": {"name": "Boltzmann equation at a constant relaxation time, on HSE06's bands with spin–orbit coupling, as our own script fitted them to its levels and r²SCAN's", "program": "The DFT code and BoltzTraP2 26.3.1", "known_error": "In our only tests with gaps over 1 eV in r²SCAN, on three oxides and TiCoSb, whose gaps reach 2.2 eV, it fell short of all 14 measured coefficients, typically by a third. Our checks add no k-points between the lines that a note describes, so a value can occasionally be off by several times what they show, above all where many bands cross near an edge, as in a supercell."}, "notes": ["Each mass is that of one parabolic band with as many electrons and the same conductivity or Seebeck coefficient.", "The values without an axis are for grains of all orientations side by side. In so low a symmetry the axes are the conductivity's principal ones, which are found anew at each doping and temperature.", "While one sign of carrier conducts, the coefficient depends on how the relaxation time changes with energy, and not on its length. The second set of values has scattering in proportion to the density of states, which in doped crystals missed measurements by more, nearly always falling short, and sometimes had the wrong sign.", "The highest power factor is sought among the dopings of 10¹⁷ to 10²¹ per cm³ that give the coefficient the carriers' own sign, and leave the Fermi level within 0.5 eV of the gap.", "Doping only moves the Fermi level in the static crystal's bands, which is crude at 10²¹ per cm³. Phonon drag and polarons are left out, and whether the crystal can be so doped or so heated isn't calculated.", "The remaining notes are on the crystal's structure and ground state.", "The gap in r²SCAN+rVV10 is typically 20 to 30% too narrow, by our tests."], "values": {"net_doping_per_cm3": [1e+18, 1e+19, 1e+20, 1e+21], "seebeck_coefficient_microvolt_per_K": {"300 K": [-564, -367, -180, -32], "600 K": [-640, -442, -245, -59], "900 K": [-672, -474, -276, -77]}, "seebeck_coefficient_with_scattering_by_density_of_states_microvolt_per_K": {"300 K": [-504, -308, -126, -27], "600 K": [-594, -396, -204, -50], "900 K": [-642, -444, -248, -70]}, "seebeck_coefficient_by_axis_microvolt_per_K": {"best conducting": {"300 K": [-565, -368, -182, -36], "600 K": [-644, -445, -249, -60], "900 K": [-674, -476, -278, -75]}, "second": {"300 K": [-560, -362, -171, -12], "600 K": [-624, -426, -229, -52], "900 K": [-661, -463, -265, -80]}, "third": {"300 K": [-567, -370, -188, -40], "600 K": [-656, -458, -263, -72], "900 K": [-692, -494, -296, -92]}}, "conductivity_over_relaxation_time_1e18_per_ohm_m_s": {"300 K": [0.024, 0.24, 2.2, 13], "600 K": [0.018, 0.17, 1.7, 11], "900 K": [0.014, 0.14, 1.3, 9.2]}, "conductivity_over_relaxation_time_by_axis_1e18_per_ohm_m_s": {"best conducting": {"300 K": [0.05, 0.5, 4.7, 29], "600 K": [0.038, 0.38, 3.6, 25], "900 K": [0.03, 0.3, 2.9, 20]}, "second": {"300 K": [0.018, 0.18, 1.7, 6.6], "600 K": [0.012, 0.12, 1.1, 6.1], "900 K": [0.0089, 0.089, 0.84, 5.4]}, "third": {"300 K": [0.0032, 0.032, 0.29, 1.8], "600 K": [0.0026, 0.025, 0.25, 1.8], "900 K": [0.0022, 0.022, 0.21, 1.6]}}, "fermi_level_above_the_conduction_band_bottom_eV": {"300 K": [-0.1, -0.04, 0.03, 0.16], "600 K": [-0.27, -0.15, -0.03, 0.15], "900 K": [-0.46, -0.28, -0.1, 0.14]}, "conductivity_mass_in_electron_masses": {"300 K": [1.2, 1.2, 1.3, 2.2], "600 K": [1.6, 1.6, 1.7, 2.6], "900 K": [2.1, 2.1, 2.2, 3.1]}, "seebeck_mass_in_electron_masses": {"300 K": [1.7, 1.7, 1.7, 1.1], "600 K": [1.6, 1.6, 1.5, 1.0], "900 K": [1.3, 1.3, 1.3, 0.88]}, "highest_power_factor_over_relaxation_time_1e10_W_per_m_K2_s": {"300 K": 7.3, "600 K": 11, "900 K": 12}, "doping_at_that_power_factor_per_cm3": {"300 K": 1e+20, "600 K": 2e+20, "900 K": 3e+20}, "seebeck_coefficient_at_that_power_factor_microvolt_per_K": {"300 K": -162, "600 K": -185, "900 K": -194}, "gap_of_these_bands_eV": 2.3}, "structure": {"cell": {"a": 7.371, "b": 7.434, "c": 10.161, "alpha": 85.92, "beta": 88.45, "gamma": 86.04}, "sites": [["Cs", "2i", 0.1954, 0.3562, 0.361], ["Cs", "2i", 0.2176, 0.7789, 0.9676], ["P", "2i", 0.2514, 0.2886, 0.7799], ["Se", "2i", 0.0198, 0.1648, 0.7061], ["Se", "2i", 0.2708, 0.276, 0.9956], ["Se", "2i", 0.3069, 0.5421, 0.6732], ["Se", "2i", 0.4006, 0.8936, 0.4586], ["Se", "2i", 0.4897, 0.908, 0.2383]], "relaxed_in": "r²SCAN+rVV10", "starting_structure": "a calculated one from the Materials Project"}, "ground_state": {"method": "r²SCAN+rVV10", "program": "dft", "energy_above_hull_meV_per_atom": 1, "magnetic_order": "none"}, "notes_on_the_results": {"notes": ["The bands are r²SCAN's, corrected by a fit to HSE06's own levels at 36 k-points. Near the edges the fit misses a point that is left out of it by about 4 meV, on average.", "The bands have a gap of 2.30 eV, against a gap of 1.72 eV in r²SCAN with spin–orbit coupling.", "Within 0.3 eV of their bottom, the conduction bands have minima at the zone-boundary point k = (0, 0.5, 0.5) (one valley). Here k is in the reciprocal axes of the conventional cell. Valleys with a barrier of under 15 meV between them count as one. Where two bands cross, the interpolation can make the crossing look like a valley.", "The sums count the calculated bands' states within 1.2 eV of the band edges, with BoltzTraP2's limit on the Fermi function's argument (fd._FD_XMAX) set to 60. For the second set, our script finds the mean squared velocity at each energy in bins of 0.005 meV, on up to eight randomly shifted k-meshes.", "BoltzTraP2 interpolated the bands from 765 k-points that symmetry leaves distinct, and misses further points near the edges by about 1 meV. The crystal's lattice planes lie up to 10.1 Å apart, so each k-point near a band edge was put on a line of 12 across the zone, at right angles to those planes. As a check, the sums were repeated with lines of half as many, and with a Fourier series that is smoother from one line to the next, each time with other random shifts. That changes the given tables of Seebeck coefficients and conductivities by 1% or less, with a coefficient's size taken as at least 86 μV/K and at most 500."]}, "run_times": {"this_property": ["r²SCAN single point, 2 runs (16 atoms): 26 s (18 k-points) and 41 s (75 k-points) on 4 vCPUs.", "r²SCAN single point with band energies, 2 runs (16 atoms, 18 k-points): 17 s (bands at 37 k-points) and 19 s (bands at 74 k-points) on 16 vCPUs (Intel Xeon).", "r²SCAN single point with band energies (16 atoms, 18 k-points, bands at 15 k-points): 13 s on 4 vCPUs (AMD EPYC 9R45).", "r²SCAN+SOC single point with band energies, 8 runs (16 atoms, 18 k-points): from 30 s (bands at 6 k-points) to 91 s (bands at 38 k-points) on 16 vCPUs, summing to 8.0 min.", "Gaussian-process model of a hybrid's correction to the bands, 3 runs: 2 to 4 s each on 4 vCPUs, summing to 8 s.", "HSE06+SOC single point with band energies, 4 runs (16 atoms, 8 k-points, light settings): from 2.6 min to 4.5 min (both of those: bands at 9 k-points) on 32 vCPUs (Intel Xeon), summing to 13 min.", "r²SCAN+SOC single point with band energies, 7 runs (16 atoms, 18 k-points): from 91 s to 3.5 min (both of those: bands at 71 k-points) on 16 vCPUs (Intel Xeon), summing to 17 min.", "BoltzTraP2, band interpolation and Boltzmann transport, 3 runs (16 atoms, 16 bands): from 24 s (495 irreducible k-points) to 26 s (765 irreducible k-points) on 4 vCPUs (AMD EPYC), summing to 76 s.", "BoltzTraP2, band interpolation and search for valleys (16 atoms, 16 bands, 272 irreducible k-points): 6 s on 4 vCPUs (AMD EPYC).", "Together these used 14 vCPU-hours."]}}